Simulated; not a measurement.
{"formula": "K2Fe2O(C2O4)2Cl2·4H2O", "space_group": "Fdd2", "property": "effective masses", "method": {"name": "r²SCAN+U+rVV10 without spin–orbit coupling or phonons, as the bare bands' conductivity masses, averaged over each edge's carriers at 300 K", "program": "The DFT code and BoltzTraP2 26.3.1"}, "notes": ["A carrier's mass is the harmonic mean over directions.", "The distance to the next band is the least at one k-point, among the states within 0.1 eV of the edge.", "The moments are held in their order, which a real crystal may have lost at 300 K. Another order, even of nearly the same energy, can halve or double a heavy mass.", "Values are capped at 50 mₑ. A heavier mass is only rough, and the interpolation's noise can make it far too light.", "These masses can depend strongly on the U, and with the same U two codes differed by a quarter in one of our tests. Real carriers in such a crystal may hop as small polarons, which are left out.", "Coordinates of k are in the reciprocal axes of the conventional cell.", "The remaining notes are on the crystal's structure and ground state.", "In our tests on oxides, the gap in r²SCAN with a U missed measured ones by 0.5 eV on average, and was about as often too wide as too narrow.", "r²SCAN+U+rVV10 can choose the wrong magnetic order, or give one to a crystal that really has none."], "caution": "Some of these results are doubtful; see the notes after them.", "values": {"electron_mass_mₑ": "over 50", "electron_masses_by_direction_mₑ": {"along a": "over 50", "along c": "over 50", "along b": "over 50"}, "electron_density_of_states_mass_mₑ": 31, "effective_density_of_conduction_states_at_300_K_per_cm3": 4.2e+21, "conduction_bottom_at": "zone-boundary point k = (0.5, 0.5, 0.5)", "distance_to_the_next_conduction_band_of_its_spin_eV": 0.0, "hole_mass_mₑ": 7.9, "hole_masses_by_direction_mₑ": {"along b": 4.4, "along a": 9.4, "along c": 21}, "hole_density_of_states_mass_mₑ": 6.3, "effective_density_of_valence_states_at_300_K_per_cm3": 4e+20, "valence_top_at": "zone-boundary point k = (1, 0, 0)", "distance_to_the_next_valence_band_of_its_spin_eV": 0.0}, "structure": {"cell": {"a": 15.082, "b": 23.925, "c": 8.35}, "sites": [["K", "16b", 0.0238, 0.0788, 0], ["Fe", "16b", 0.0703, 0.4462, 0.893], ["H", "16b", 0.0233, 0.3027, 0.3624], ["H", "16b", 0.083, 0.2302, 0.1727], ["H", "16b", 0.1182, 0.491, 0.2637], ["H", "16b", 0.0812, 0.3042, 0.5124], ["C", "16b", 0.0458, 0.11, 0.6023], ["C", "16b", 0.059, 0.1383, 0.4389], ["O", "8a", 0, 0, 0.3078], ["O", "16b", 0.0102, 0.4289, 0.108], ["O", "16b", 0.0152, 0.1193, 0.3242], ["O", "16b", 0.0666, 0.3258, 0.4177], ["O", "16b", 0.0918, 0.128, 0.7155], ["O", "16b", 0.1092, 0.4883, 0.3782], ["O", "16b", 0.1131, 0.1783, 0.4334], ["Cl", "16b", 0.0721, 0.2574, 0.7545]], "relaxed_in": "r²SCAN+U+rVV10 (U = 2.5 eV on Fe)", "starting_structure": "a measured one from the Crystallography Open Database"}, "ground_state": {"method": "r²SCAN+U+rVV10", "program": "dft", "energy_above_hull_meV_per_atom": 72, "magnetic_order": "antiferromagnetic"}, "notes_on_the_results": {"notes": ["The conduction band comes within 0.02 eV of its bottom at the zone-boundary point k = (1, 0, 0) too.", "Electrons, whose edge lies at the zone-boundary point k = (0.5, 0.5, 0.5): 870 mₑ along a, 1400 along c and 1400 along b, with a harmonic mean of 1200. Their band comes within 0.02 eV of that edge at the zone-boundary point k = (1, 0, 0), where the gap counts as direct. Their density-of-states mass, with all bands and valleys, is 30.6 mₑ. At the edge's own wavevector, the next band of its spin lies 0.01 eV higher. Among the states within 0.1 eV of the edge, that vertical distance falls to zero."], "on_the_method": {"known_error": "We have no test on magnets or on bands as narrow as its electrons' and holes', whose masses depend strongly on the functional and the U, and whose real carriers often hop as small polarons."}}, "run_times": {"this_property": ["r²SCAN+U+rVV10 single point with band energies, 9 runs (62 atoms, 75 k-points, spin-polarised): from 81 s (bands at 1 k-point) to 9.3 min (bands at 160 k-points) on 16 vCPUs (AMD EPYC), summing to 52 min.", "BoltzTraP2, band interpolation and Boltzmann transport (62 atoms, 20 bands, 280 irreducible k-points): 14 s on 4 vCPUs (AMD EPYC).", "Together these used 14 vCPU-hours."]}}